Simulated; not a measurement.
{"formula": "KFePdO4", "space_group": "P2/m", "property": "electric field gradients and quadrupole couplings", "method": {"name": "r²SCAN+U (U = 2.5 eV on Fe)", "program": "dft", "known_error": "In our tests on 74 crystals, none a known magnet or with a U, 83 quadrupole couplings lay typically 10% from the measured ones, but small ones can be far off, and in four salts with nearly degenerate d orbitals Fe's Mössbauer splittings were mostly 1.6 to 3 times too large."}, "notes": ["The gradients are for atoms at rest. Vzz is the tensor's principal value of largest size. A coupling is the size of eQVzz/h, for the isotope's tabulated quadrupole moment Q (Stone, IAEA, INDC(NDS)-0833, 2021). A site's number counts its element's sites in the structure's order.", "The gradients are those of the magnetic state, whose order, uneven filling of the orbitals or slight distortion can give a site a gradient or an asymmetry that the structure's symmetry forbids. Where it makes a site's atoms differ, the largest is given. An NQR line leaves out the hyperfine field of that order, which would split it.", "The remaining notes are on the crystal's structure and ground state.", "In our tests on oxides, the gap in r²SCAN with a U missed measured ones by 0.5 eV on average, and was about as often too wide as too narrow.", "r²SCAN+U can choose the wrong magnetic order, or give one to a crystal that really has none."], "values": {"sites": {"K": {"Vzz_1e21_V_per_m2": -4.98, "asymmetry": 0.49, "Vzz_axis": "at 39° to its shortest bond (to O)", "isotope": "39K", "quadrupole_coupling_size_MHz": 7.27, "highest_NQR_line_MHz": 3.78}, "Fe": {"Vzz_1e21_V_per_m2": 4.58, "asymmetry": 0.17}, "Pd": {"Vzz_1e21_V_per_m2": null}, "O1": {"Vzz_1e21_V_per_m2": -10.5, "asymmetry": 0.43, "isotope": "17O", "quadrupole_coupling_size_MHz": 6.51, "highest_NQR_line_MHz": 1.89}, "O2": {"Vzz_1e21_V_per_m2": 9.74, "asymmetry": 0.23, "isotope": "17O", "quadrupole_coupling_size_MHz": 6.03, "highest_NQR_line_MHz": 1.79}}}, "structure": {"cell": {"a": 5.227, "b": 3.055, "c": 6.494, "beta": 106.03}, "sites": [["K", "1a", 0, 0, 0], ["Fe", "1g", 0.5, 0, 0.5], ["Pd", "1f", 0, 0.5, 0.5], ["O", "2m", 0.2159, 0, 0.6631], ["O", "2n", 0.2748, 0.5, 0.3341]], "relaxed_in": "r²SCAN+U (U = 2.5 eV on Fe)", "starting_structure": "a calculated one, made by putting other elements into a structure from the Materials Project or the Crystallography Open Database and relaxing it with the learned potential PET-OMat"}, "ground_state": {"method": "r²SCAN+U", "program": "dft", "energy_above_hull_meV_per_atom": 0, "magnetic_order": "antiferromagnetic"}, "notes_on_the_results": {"notes": ["In 10²¹ V/m², Vzz comes out as −5.57 (asymmetry 0.05) at Pd. That isn't given as a value, since it's what is left of large parts that cancel, on which our codes have disagreed.", "The remaining notes are on the crystal's structure and ground state.", "The crystal's relaxation began in space group P-1 with 7 atoms in the primitive cell, and ended within 0.03 Å of the higher symmetry of space group P2/m."]}, "run_times": {"this_property": ["r²SCAN+U single point with electric field gradients (14 atoms, 180 k-points, spin-polarised): 30 s on 16 vCPUs (Intel Xeon)."]}}